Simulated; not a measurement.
{"formula": "La5ZnSi3", "space_group": "P-62m", "property": "magnetic moments under pressure", "method": {"name": "r²SCAN, from cells of slightly less and more volume with the shape and atoms relaxed, at 0 K", "program": "dft", "known_error": "In our tests of r²SCAN on three strongly magnetic metals, the net moment's fall with pressure was within 12% of the measured one in two of them, but three times too small in YFe₂, and in 29 crystals whose d ln m/d ln V was 1 or more, another meta-GGA found no magnetic order in half, and typically differed by a factor of two in the rest."}, "notes": ["The remaining notes are on the crystal's structure and ground state.", "r²SCAN can give a metal moments that are too large, or that the real one lacks, and can choose the wrong order."], "values": {"log_moment_slope_with_log_volume": 1.92, "hydrostatic_bulk_modulus_GPa": 52.5}, "structure": {"cell": {"a": 9.238, "c": 6.709}, "sites": [["La", "3f", 0.2686, 0, 0], ["La", "3g", 0.6997, 0, 0.5], ["La", "4h", "1/3", "2/3", 0.2339], ["Zn", "2e", 0, 0, 0.3004], ["Si", "3f", 0.6199, 0, 0], ["Si", "3g", 0.3591, 0, 0.5]], "relaxed_in": "r²SCAN", "starting_structure": "a guess, made by putting other elements into another crystal's structure, and relaxing or resizing it with learned potentials"}, "ground_state": {"method": "r²SCAN", "program": "dft", "energy_above_hull_meV_per_atom": 102, "magnetic_order": "ferromagnetic"}, "notes_on_the_results": {"notes": ["With 2% less and more volume (steps of 0.02 in ln V), and the shape and atoms relaxed, in the same magnetic order, the pressure changes by +1.09 and −1.01 GPa, which is a bulk modulus of 52.5 GPa. Each 1% of volume changes a by 0.23% and c by 0.53%.", "The integral of the spin density's size, which is 0.25 μB per atom, changes by −4.57% when squeezed and by +3.11% when stretched, so d ln m/d ln V is 1.92. The net moment changes by −0.087 and +0.053 μB per formula unit.", "The remaining notes are on the crystal's structure and ground state.", "The crystal's relaxation began in space group P6_3/mcm with 18 atoms in the primitive cell, and didn't keep that symmetry."]}, "run_times": {"this_property": ["r²SCAN relaxation in a fixed cell, 7 runs (36 atoms, 108 k-points, spin-polarised): from 2.6 min (1 step) to 11 min (5 steps) on 16 vCPUs, summing to 45 min."]}}